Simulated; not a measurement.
{"formula": "TaSbSe4", "space_group": "C2/m", "property": "optical response and colour of a metal", "method": {"name": "r²SCAN+rVV10", "program": "dft", "known_error": "In our tests on 21 metals, its reflectance near 633 nm missed the measured one by 4 percentage points in the median, but by 19 to 28 in copper, TiN and AuAl₂, and in an earlier test by 38 in VN."}, "notes": ["The spectrum is that of independent particles, without local fields or spin–orbit coupling. The free electrons' damping isn't calculated, but taken as 0.1 eV. The transitions between bands are smeared by 0.1 eV, and their lifetimes, which would smooth peaks and dips, are left out.", "Local fields would change ε most for light polarised perpendicular to its layers.", "The lowest plasmon is taken as the first energy at which ε₁ rises through zero with an ε₂ under 2, or under 5 if that zero is sharp. The strongest peak of energy loss can lie far higher. Over 8 eV ε₁ often grazes zero, so the plasmon can be many eV wide, and another zero could have counted. Its energy hasn't been tested against measurement."], "values": {"unscreened_plasma_energy_of_free_electrons_eV": 1.93, "least_unscreened_plasma_energy_over_polarisations_eV": 0.67, "polarisation_of_plasmon_and_onset": "in the direction in which the crystal conducts best", "lowest_plasmon_eV": 19.01, "interband_onset_eV": null, "reflectance_percent": {"450 nm": 33, "550 nm": 35, "633 nm": 42, "650 nm": 43}, "permittivity_at_633_nm": {"ε1": 2.9, "ε2": 8.3}, "dip_in_reflectance": {"wavelength_nm": 480, "reflectance_percent": 31}, "interband_ε2": {"0.5 eV": 7.3, "0.75 eV": 11, "1 eV": 17, "1.25 eV": 23, "1.5 eV": 17, "2 eV": 8.0, "3 eV": 8.1, "5 eV": 12}, "colour_CIELAB": {"L*": 67, "a*": 5, "b*": 5, "C*": 7}, "sunlight_absorbed_by_an_opaque_piece_percent": 59, "daylight_through_a_10_nm_film_percent": 45, "width_of_hyperbolic_range_eV": 0.02, "absorption_of_a_small_sphere_in_water_um2_per_um3": {"400 to 700 nm": 13, "700 to 1350 nm": 4.1}, "mean_interband_ε2_from_800_to_2500_nm": 16}, "structure": {"cell": {"a": 13.728, "b": 3.722, "c": 6.811, "beta": 118.04}, "sites": [["Ta", "2a", 0, 0, 0], ["Sb", "2d", 0, 0.5, 0.5], ["Se", "4i", 0.1277, 0, 0.8211], ["Se", "4i", 0.3758, 0, 0.7262]], "relaxed_in": "r²SCAN+rVV10", "starting_structure": "a calculated one from the Alexandria database"}, "ground_state": {"method": "r²SCAN+rVV10", "program": "dft", "energy_above_hull_meV_per_atom": 21, "magnetic_order": "none"}, "notes_on_the_results": {"notes": ["A reflectance is a flat surface's at normal incidence, and the colour is that of its mirror reflection in daylight. They and ε are means over polarisations. The film is free-standing, and the sunlight is AM1.5G. The sphere is far smaller than the wavelength, and a value for a range is a mean over photon energy. The dip is the lowest clear local minimum from 390 to 750 nm, and its place is only rough.", "The crystal is so anisotropic that the film is calculated from the whole tensor of ε, and not from its mean. The film's value is the daylight that passes through flat grains which are much wider than the wavelength, averaged over all their orientations, for unpolarised light that falls face on. A single crystal 10 nm thick would pass 38 to 52%, depending on its orientation. A film whose grains are far smaller than its thickness would pass 46%, by Bruggeman's effective medium. We haven't tested either model of the grains against a measured film, and grains of a size between them can give a value outside both.", "The free electrons' plasma energy is 1.93 eV (2.8 along b, 1.7 at 3° from c and 0.7 nearly perpendicular to the bc plane). The plasmon is given for light polarised in the direction in which the crystal conducts best. That polarisation's ε₁ first rises through zero at 0.64 eV, but with an ε₂ of 12 that is too damped to count as a plasmon. The lowest zero that is sharp, or has little loss, is the plasmon at 19.01 eV.", "Up to 8 eV, the mean ε₂ of the transitions between bands has local peaks of 24 at 1.2 eV and 12 at 5.1 eV. For light polarised in the direction in which the crystal conducts best, the ε₂ of the transitions between bands is already over 1 at 0.3 eV, the lowest energy that is looked at, so no onset is given. A clear window, in which it stays under 1 just above the plasmon, is looked for only where the plasmon lies under 5 eV.", "At 633 nm, by axis, ε is −7.1 + 12i at 3° from c, 4.3 + 9.7i along b and 12 + 3.1i nearly perpendicular to the bc plane. Depending on the polarisation, the reflectance runs from 31 to 60%, a contrast of 29 points.", "Between 0.5 and 5 eV, a small sphere of it in water absorbs with its most prominent peak at 2.44 eV, where its cross-section for each volume is 16 μm² per μm³ and ε is −0.37 + 7.3i for the polarisation that absorbs most. By 5 eV that cross-section has risen further, to 38. The sphere's plasmon needs ε₁ near −3.5 and a small ε₂.", "From 1.45 eV to 2.47 eV, ε₁ is negative for one polarisation and positive for another, and that is the widest of several such stretches. But to count as hyperbolic it has to be larger in size than ε₂ in both, and no such range is 0.05 eV wide. Within that stretch it comes nearest at 1.84 eV, where ε is −11 + 16i along c and 12 + 2.7i perpendicular to the bc plane."]}, "run_times": {"this_property": ["r²SCAN+rVV10 single point with independent-particle optics (6 atoms, 384 k-points, 95 bands, k·p interpolation between the k-points): 98 s on 4 vCPUs (AMD EPYC)."]}}